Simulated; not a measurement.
{"formula": "KTiI3", "space_group": "P1", "property": "orbital make-up of the electronic states", "method": {"name": "r²SCAN+U+rVV10 (U = 1.4 eV on Ti), with Löwdin's projections of the states", "program": "our DFT code", "known_error": "In our tests on eleven compounds of Cr to Ni, VASP's U, which acts on other orbitals than our DFT code's, gave the d states 1 to 9 points more of the valence edge, in one made the lowest empty state another band's, and moved the d states' centre up by up to 0.4 eV and the anion's p down by up to 0.6 in the five where those were compared, while another choice of orbitals often changes a share by 10 to 60% of itself."}, "notes": ["Our DFT code projects the states on free atoms' orbitals, made orthogonal by Löwdin's method, and our own script averages over energy, so counts and shares are approximate.", "A shell's centre is the mean energy of the middle 80% of its filled states, over all its element's atoms, and its marks are the means around their 10% and 90% points. Its count includes its share of the bonds, so a formally empty shell has one too.", "Energies are from the valence-band top, and states are counted down to −17 eV. A shell may have gaps between its marks, so its centre is a mean and needn't be a level. Weight in a distant band can pull a mark far out, and the centre too.", "The U lowers the filled states of the shell that it acts on and raises the empty ones, so these figures depend on its size.", "The shares of the highest filled and the lowest empty state are means over any states that are degenerate with them. Those within 0.3 eV can differ, since a flatter band nearby can outweigh that state.", "The rest of the states lies in shells that aren't named, such as most elements' outer s, or in no orbital, as between the atoms. Most metals' empty p shells aren't projected on, so their neighbours' counts and shares take in part of that weight.", "These states are calculated without spin–orbit coupling, which would split I 5p.", "The remaining notes are on the crystal's structure and ground state.", "In our tests on five chlorides and bromides, the gap in r²SCAN with a U was up to 1.5 eV too narrow.", "r²SCAN+U+rVV10 can choose the wrong magnetic order, or give one to a crystal that really has none.", "With a U, an order of the d orbitals can distort a crystal far more than it really does."], "caution": "The crystal's structure or ground state is in some doubt; see the notes after the results.", "structure": {"cell": {"a": 7.064, "b": 13.672, "c": 13.722, "alpha": 60.25, "beta": 89.96, "gamma": 89.97}, "sites": [["K", "1a", 0, 0, 0], ["K", "1a", 0.0004, 0.3037, 0.3242], ["K", "1a", 0.0003, 0.6772, 0.6267], ["K", "1a", 0.4989, 0.9858, 0.6346], ["K", "1a", 0.5, 0.684, 0.3081], ["K", "1a", 0.501, 0.3086, 0.0072], ["Ti", "1a", 0.0822, 0.3268, 0.6508], ["Ti", "1a", 0.0937, 0.6591, 0.9834], ["Ti", "1a", 0.3128, 0.9935, 0.3166], ["Ti", "1a", 0.5852, 0.6593, 0.9826], ["Ti", "1a", 0.5922, 0.3272, 0.65], ["Ti", "1a", 0.8126, 0.9933, 0.3172], ["I", "1a", 0.0637, 0.1633, 0.1446], ["I", "1a", 0.0636, 0.8186, 0.3225], ["I", "1a", 0.0636, 0.9979, 0.4863], ["I", "1a", 0.3361, 0.5189, 0.5811], ["I", "1a", 0.3367, 0.2007, 0.8408], ["I", "1a", 0.3367, 0.2596, 0.5257], ["I", "1a", 0.3373, 0.5926, 0.8526], ["I", "1a", 0.3393, 0.8562, 0.9171], ["I", "1a", 0.3401, 0.5278, 0.1788], ["I", "1a", 0.5635, 0.8234, 0.489], ["I", "1a", 0.5636, 0.1682, 0.3112], ["I", "1a", 0.5641, 0.9889, 0.1473], ["I", "1a", 0.8362, 0.1294, 0.7183], ["I", "1a", 0.8359, 0.394, 0.7809], ["I", "1a", 0.8374, 0.4592, 0.4545], ["I", "1a", 0.8374, 0.4675, 0.0509], ["I", "1a", 0.8376, 0.7855, 0.7925], ["I", "1a", 0.8393, 0.7261, 0.1085]], "relaxed_in": "r²SCAN+U+rVV10 (U = 1.4 eV on Ti)", "starting_structure": "a calculated one from the Materials Project"}, "values": {"filled_shells": {"K 3p": {"electrons_per_atom": 6.0, "centre_eV": -14.34, "lower_mark_eV": -14.4, "upper_mark_eV": -14.3}, "Ti 3d": {"electrons_per_atom": 2.7, "centre_eV": -1.2, "lower_mark_eV": -3.8, "upper_mark_eV": -0.1}, "I 5p": {"electrons_per_atom": 5.5, "centre_eV": -2.8, "lower_mark_eV": -4.1, "upper_mark_eV": -1.7}}, "shares_within_0.3_eV_of_the_valence_band_top_percent": {"Ti 3d": 82, "I 5p": 16, "the rest": 2}, "shares_within_0.3_eV_of_the_conduction_band_bottom_percent": {"Ti 3d": 91, "I 5p": 5, "the rest": 4}, "shares_of_the_highest_filled_state_percent": {"Ti 3d": 78, "I 5p": 20, "the rest": 2}, "shares_of_the_lowest_empty_state_percent": {"Ti 3d": 91, "I 5p": 4, "the rest": 5}, "other_spins_edge_below_the_valence_band_top_eV": 0.06, "other_spins_edge_above_the_conduction_band_bottom_eV": 0.0, "top_and_bottom_have_opposite_spins": false}, "ground_state": {"method": "r²SCAN+U+rVV10", "program": "our DFT code", "energy_above_hull_meV_per_atom": 26, "magnetic_order": "ferrimagnetic"}, "notes_on_the_results": {"notes": ["The highest energy at which K 3p holds most of the states is −14.30 eV, and the next band begins 0.70 eV above that.", "The remaining notes are on the crystal's structure and ground state.", "The crystal's structure is within 0.1 Å of space group P2_1.", "The crystal's relaxation began in space group P6_3 with 30 atoms in the primitive cell, and didn't keep that symmetry.", "The electrons with a U may settle in several states, and this is the lowest that a search found in this cell."]}, "run_times": {"this_property": ["Our DFT code, r²SCAN+U+rVV10 single point with density of states (30 atoms, 36 k-points, 200-point k-mesh for the density of states, spin-polarised): 49 min on 16 vCPUs (Intel Xeon)."]}}